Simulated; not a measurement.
{"property": "XPS core-level shifts at a defect", "host": "bulk hexagonal BN", "formula": "BN", "space_group": "P6_3/mmc", "defect": "O on a site of N next to Si on a site of B", "symbol": "O_N–Si_B(0)", "charge": 0, "series": ["Core-level shifts of O in bulk hexagonal BN", "Core-level shifts of Si in bulk hexagonal BN", "Core-level shifts of the host's atoms around a guest on a site of N next to Si on a site of B in bulk hexagonal BN"], "method": "Every value is calculated by DFT, and not measured, in the plane-wave PAW program VASP 6.6.1. The cell has 168 sites, on the measured lattice (Wyckoff, Crystal Structures, volume 1, 1963), with one mean-value k-point, a cutoff of 410 eV and the PAW files B_GW, N, O and Si_GW. The start is the lowest state of this charge in an earlier search of many sites, shapes and spins, in r²SCAN and HSE06. Its relaxation is in the meta-GGA r²SCAN, as a closed shell. That state's bonds, charges and core levels are used to choose at most three atoms, within 5.5 Å of the defect. On that structure, r²SCAN, the screened hybrid HSE06 and the GGA PBEsol give each one's binding energy as the difference of two total energies (ΔSCF), without and with a whole core hole. Its electron leaves the cell, the valence electrons relax, and the atoms and the other core electrons are held. The hole has no spin, and there is no spin–orbit coupling. Such an energy holds a constant of the PAW file, so only its shift is given, from a reference in the same supercell. Our own code aligns each cell with the perfect one by its far atoms' core levels, and takes out the potential of a charged defect's images, as Kumagai and Oba's point charges (Phys. Rev. B 89, 195205) in the crystal's calculated static permittivity. Bader charges are from critic2, with the smooth valence density summed in the whole density's basins, so they can differ from all-electron ones. The warm-ups start from neutral atoms' density, which in a charged cell draws a harmless warning from VASP's mixer (BRMIX).", "definitions": "A positive shift is to a higher binding energy. It's that between two peaks of one sample, with one Fermi level, in the limit of few defects. A defect that moves the Fermi level also moves all the peaks together, which isn't counted. A charged defect's own potential is counted, with no screening by free carriers or by a nearby defect of the other sign. The initial-state part is from the Kohn–Sham core level in the ground state, and the screening part is the rest, which is negative where the electrons screen the hole better than at the reference. The final state is the one that an SCF with a closed shell reached, and there are no satellites, widths or intensities. Few atoms lie beside a dilute defect, so a shift doesn't show that its peak could be seen. A small v is a vacancy.", "lab_check": "This method missed its lab check, whose mark was a mean miss of 25%. On 36 shifts of a host's atom with one or two known bonds changed, r²SCAN's mean miss was 0.63 eV, or 56% of the measured shifts' mean size (59% in HSE06 and 52% in PBEsol). Of the 34 that were measured at 0.3 eV or more, it gave 33 the right sign and 1 almost no shift, but it gave the smaller shift of Si–H in silicon the wrong sign. All are lines of O, C, Si, Ge or As, so no metal's line was checked, and none was measured at a lone defect in a bulk crystal. They are of the same bond at a surface, at an interface or in a film, where its strain, screening and charge differ. Our shift was too large in 13 of the 14 where our defect was charged (mostly O–H), and too small in 15 of the 22 where it was neutral. On 6 shifts between two forms of a guest, mostly in heavily doped or implanted samples, r²SCAN's mean miss was 2.55 eV (89%), with every sign right. Most of that miss is from two shifts in SiO₂ between forms of opposite charge, which it made about 2.5 times too large.", "known_error": "In our tests in r²SCAN, a cell about twice as large moved 35 shifts at 16 charged defects by a mean 0.02 eV (1.5% of their mean size) and at most 0.08, and 12 shifts at 6 neutral ones by a mean 0.04 eV (6%) and at most 0.15, at a deep defect in silicon. A cutoff of 600 eV with harder PAW files for the light elements moved 20 shifts by a mean 0.01 eV (0.7%). Like atoms' core levels in the perfect cells differ by up to 0.04 eV, and mostly by under 0.01, so a shift of under 0.1 eV means little. Searching 61 defects again, with three times the random moves, found a lower state at 7 of their 183 stable charges (4%).", "notes": ["In our tests on a few gas molecules, the frozen core of this PAW file for Si made Si 2p shifts about 10% larger than all-electron ΔSCF's in PySCF with bonds to F or Cl, and about 20% with bonds to O.", "In our test on one pair of gas molecules, the frozen core of this PAW file for B made the B 1s shift 7% larger than all-electron ΔSCF's in PySCF."], "lines": [{"line": "O 1s", "atom": "O1", "which": "the defect's own O", "neighbours_in_r²SCAN": "2 B at 1.44 Å and 1 Si at 1.91 Å", "Bader_charge_in_r²SCAN_e": -1.67, "against": "the line of O_N(+1) in the same crystal", "shift_eV": {"r²SCAN": -2.64, "HSE06": -2.72, "PBEsol": -2.59}, "agreement_between_methods": "The three methods agree on the sign. They span 0.13 eV, or 5% of their mean size.", "parts_in_r²SCAN_eV": {"initial_state": -2.42, "screening": -0.22}, "alignment_and_images_included_in_r²SCAN_eV": -0.61, "reference_sites_in_r²SCAN": [{"neighbours": "3 B at 1.49 Å", "Bader_charge_e": -1.62}]}, {"line": "Si 2p", "atom": "Si2", "which": "the defect's own Si", "neighbours_in_r²SCAN": "2 N at 1.75 Å and 1 O at 1.91 Å", "Bader_charge_in_r²SCAN_e": 1.7, "against": "the line of Si_B(+1) in the same crystal", "shift_eV": {"r²SCAN": -2.59, "HSE06": -2.58, "PBEsol": -2.38}, "agreement_between_methods": "The three methods agree on the sign. They span 0.21 eV, or 8% of their mean size.", "parts_in_r²SCAN_eV": {"initial_state": -2.51, "screening": -0.08}, "alignment_and_images_included_in_r²SCAN_eV": -0.71, "reference_sites_in_r²SCAN": [{"neighbours": "4 N at 1.66 to 1.96 Å", "Bader_charge_e": 3.06}]}, {"line": "B 1s", "atom": "B4", "which": "the B whose bonds the defect changes most, or one of several such, which is on or near a site of its own, 1.4 Å from the nearest part of the defect", "neighbours_in_r²SCAN": "2 N at 1.42 to 1.44 Å and 1 O at 1.44 Å", "Bader_charge_in_r²SCAN_e": 2.26, "against": "the line of B in the perfect crystal", "note": "With the hole the lowest empty level lies only 0.09 eV in PBEsol above the highest filled one, at this k-point. So some charge may have fallen towards that hole, or another final state may lie close by, and this shift is less sure.", "shift_eV": {"r²SCAN": 1.39, "HSE06": 1.41, "PBEsol": 1.31}, "agreement_between_methods": "The three methods agree on the sign. They span 0.10 eV, or 7% of their mean size.", "parts_in_r²SCAN_eV": {"initial_state": 1.33, "screening": 0.06}, "alignment_and_images_included_in_r²SCAN_eV": 0.08, "reference_sites_in_r²SCAN": [{"neighbours": "3 N at 1.45 Å", "Bader_charge_e": 2.22}]}], "structure_in_r²SCAN": {"shape": "One O lies 0.43 Å from a 3-fold site of N, with 2 B at 1.44 Å and 1 Si at 1.91 Å. One Si lies 0.75 Å from a 3-fold site of B, with 2 N at 1.75 Å and 1 O at 1.91 Å. Those two atoms are 1.91 Å apart.", "largest_force_eV_per_Å": 0.03, "triplet_above_the_closed_shell_at_this_structure_and_k_point_eV": 2.62, "nearest_and_most_shifted_atoms": {"columns": "atom, x, y and z (Å from the defect's middle), Bader charge (e), and initial-state shift (eV; B 1s, N 1s, O 1s and Si 2p) from its own site in the perfect crystal, or for one of the defect's own atoms from its reference", "rows": ["O1 0.661 -0.381 0.575 -1.67 -2.42", "Si2 -0.660 0.381 -0.574 +1.70 -2.51", "B3 1.858 0.399 0.408 +2.25 +1.32", "B4 0.582 -1.809 0.407 +2.26 +1.33", "N5 -2.024 -0.352 0.245 -2.25 -0.68", "N6 -0.706 1.929 0.247 -2.25 -0.68", "N7 3.074 -0.326 0.312 -2.22 +0.42", "N8 1.819 -2.500 0.312 -2.22 +0.42", "N9 -0.695 -2.462 0.315 -2.22 +0.44", "N10 1.787 1.832 0.313 -2.21 +0.45", "B11 0.534 2.608 0.302 +2.22 -0.01", "B12 -1.994 -1.766 0.302 +2.22 -0.03", "B13 -1.964 2.604 0.263 +2.22 -0.16", "B14 -3.237 0.401 0.261 +2.22 -0.17", "B15 3.073 -1.775 0.278 +2.22 +0.40", "B16 0.519 -0.323 3.542 +2.22 +0.03"]}, "references": {"O_N(+1)": "One O lies on a 3-fold site of N, with 3 B at 1.49 Å.", "Si_B(+1)": "One Si lies 0.85 Å from a 3-fold site of B, with 4 N at 1.66 to 1.96 Å."}, "primitive_cell_Å": ["2.5040 0.0000 0.0000", "-1.2520 2.1685 0.0000", "0.0000 0.0000 6.6610"], "supercell_matrix": [[-2, 3, -1], [-2, 3, 1], [5, 3, -1]], "nearest_image_Å": 12.8}, "run_times": ["r²SCAN relaxation in VASP, with core levels and a triplet's single point, 3 runs (168 atoms): 327 to 481 s each on 16 vCPUs (AMD EPYC).", "r²SCAN relaxation of the perfect cell in VASP, with core levels (168 atoms): 107 s on 16 vCPUs (AMD EPYC).", "r²SCAN single point in VASP, and its Bader charges in critic2, 4 runs (168 atoms): 145 to 213 s each on 16 vCPUs (AMD EPYC, Intel Xeon).", "r²SCAN single points without a core hole and with each, in VASP, from a semilocal warm-up, 5 runs (168 atoms): 156 to 509 s each on 16 vCPUs (AMD EPYC, Intel Xeon).", "HSE06 single point without a core hole, in VASP, from a semilocal warm-up, 4 runs (168 atoms): 444 to 569 s each on 16 vCPUs (AMD EPYC, Intel Xeon).", "HSE06 single point with a core hole, in VASP, from a semilocal warm-up, 7 runs (168 atoms): 291 to 515 s each on 16 vCPUs (AMD EPYC, Intel Xeon).", "PBEsol single points without a core hole and with each, in VASP, from a semilocal warm-up, 5 runs (168 atoms): 116 to 222 s each on 16 vCPUs (AMD EPYC, Intel Xeon).", "PBEsol single point without a core hole, in VASP, from a semilocal warm-up (168 atoms): 57 s on 16 vCPUs (AMD EPYC)."]}